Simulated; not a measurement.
{"formula": "BaAu2SiTe4", "space_group": "I222", "property": "quasiparticle band gap", "method": {"name": "G₀W₀ from HSE06, without phonons or spin–orbit coupling, but for the values that name the coupling", "program": "dft", "known_error": "In our tests on six crystals whose gaps in r²SCAN are too narrow to start from, G₀W₀ from HSE06 without spin–orbit coupling was 0.1 to 0.5 eV wider than the measured gap."}, "notes": ["For the gap with spin–orbit coupling, each band edge is moved as the coupling moves it in r²SCAN.", "The DFT code gives the quasiparticle levels, and our own scripts extrapolate them in plane waves and k-points and interpolate them onto a denser mesh of k-points.", "Coordinates of k are in the reciprocal axes of the conventional cell.", "The remaining notes are on the crystal's structure and ground state.", "The ground state's two gaps alone don't show whether spin–orbit coupling has inverted the bands."], "caution": "Some of these results are doubtful; see the notes after them.", "structure": {"cell": {"a": 7.174, "b": 8.279, "c": 8.738}, "sites": [["Ba", "2a", 0, 0, 0], ["Au", "4j", 0, 0.5, 0.1676], ["Si", "2c", 0, 0, 0.5], ["Te", "8k", 0.201, 0.1814, 0.6653]], "relaxed_in": "r²SCAN+rVV10", "starting_structure": "a calculated one from the Open Quantum Materials Database"}, "values": {"band_gap_eV": 0.99, "gap_type": "direct", "valence_top_at": "zone-boundary point k = (0, 0, 1)", "conduction_bottom_at": "zone-boundary point k = (0, 0, 1)", "least_direct_gap_eV": 0.99, "numerical_error_eV": 0.06, "quasiparticle_weight_at_valence_top": 0.79, "quasiparticle_weight_at_conduction_bottom": 0.8, "gap_between_the_same_states_in_HSE06_eV": 0.53, "gap_between_the_same_states_with_bare_exchange_eV": 4.8, "band_gap_with_spin_orbit_eV": 0.97, "least_direct_gap_with_spin_orbit_eV": 0.97}, "ground_state": {"method": "r²SCAN+rVV10", "program": "dft", "energy_above_hull_meV_per_atom": 39, "band_gap_eV": 0.24, "band_gap_with_spin_orbit_eV": 0.22, "magnetic_order": "none"}, "notes_on_the_results": {"notes": ["Those differ slightly, which adds to the error of any difference between the runs, and can by itself fail a check.", "On 64 k-points, with the screening and the empty bands cut off at 100 eV, G₀W₀'s gap is an unconverged 0.72 eV. Extrapolating the mesh, from 32 and 64 points, changes that by 0.00 eV. Extrapolating the basis, by runs with harder PAW files and cutoffs of up to 260 eV on a coarser mesh, and by a remainder that is fitted to higher cutoffs in small cells, changes it by +0.26 eV. The numerical error is about ±0.06 eV, mostly from the basis.", "With the coupling, r²SCAN's least direct gap is 0.26 eV. Its bands are taken not to be inverted, since the states on the gap's two sides don't exchange their weights on the elements."]}, "run_times": {"this_property": ["G₀W₀@HSE06 quasiparticle energies with their ground state (8 atoms, 32 k-points, 647 bands, 100 eV screening cutoff): 1.7 min on 16 vCPUs (Intel Xeon).", "G₀W₀@HSE06 quasiparticle energies with their ground state (8 atoms, 4×4×4 k-mesh, 647 bands, 100 eV screening cutoff): 1.8 min on 60 vCPUs (Intel Xeon).", "G₀W₀@HSE06 quasiparticle energies with their ground state (8 atoms, 4 k-points, 647 bands, 100 eV screening cutoff): 51 s on 4 vCPUs (Intel Xeon).", "G₀W₀@HSE06 quasiparticle energies with their ground state, 3 runs (8 atoms, 4 k-points): from 10 min (692 bands, 105 eV screening cutoff) to 44 min (2,528 bands, 260 eV screening cutoff) on 16 vCPUs (Intel Xeon), summing to 66 min.", "r²SCAN+rVV10 single point with band energies, 2 runs (8 atoms, 96 k-points): 15 s (bands at 2 k-points) and 19 s (bands at 14 k-points) on 4 vCPUs (Intel Xeon).", "r²SCAN single point, 2 runs (8 atoms): 11 s (45 k-points) and 18 s (144 k-points) on 4 vCPUs (AMD EPYC).", "r²SCAN single point with band energies (8 atoms, 96 k-points, bands at 107 k-points): 17 s on 16 vCPUs (AMD EPYC).", "r²SCAN single point with band energies (8 atoms, 96 k-points, bands at 4 k-points): 16 s on 4 vCPUs (AMD EPYC).", "r²SCAN+SOC single point with band energies, 2 runs (8 atoms, 4×4×4 k-mesh): 16 s (bands at 6 k-points) and 24 s (with a search for the band edges over many further k-points) on 16 vCPUs (Intel Xeon).", "r²SCAN single point with band energies, 2 runs (8 atoms): 22 s (96 k-points, bands at 2 k-points) and 22 s (4×4×4 k-mesh, bands at 6 k-points) on 4 vCPUs (Intel Xeon).", "Together these used 20 vCPU-hours."]}}